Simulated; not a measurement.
{"series": "SiH2I2* → SiHI2* + H* on IrSi(011)", "what_changes": "the layer that covers the face", "about": "These values are gathered from the members' own records, and the series may have further members that aren't given here. A pair of members is compared in the methods that have both. The methods disagree on it if two put it in opposite orders, each by more than any stated margin, and it's otherwise too close to tell if one is within that margin. Signs are counted likewise. A percentage is null where the mean size is within the margin. Agreement between methods doesn't show that they're right.", "quantities": [{"quantity": "the top above the free molecule, in eV", "methods_and_checks": ["Plane-wave PAW DFT. rev-vdW-DF2 made the structures and vibrations, from starts that learned potentials proposed, and r²SCAN+rVV10, optB88-vdW and RPBE are single points on those structures. optB88-vdW is close kin to rev-vdW-DF2, so their agreement shows little. RPBE has no dispersion, so it binds large fragments too weakly, to the slab and to each other. A star marks what is adsorbed. Energies are electronic, with no zero-point energy unless they say so. PET-MAD ran with D3 dispersion. A covered cell keeps its whole layer, and no barrier to getting through that is counted. Against 15 barriers of small molecules on Ru, Rh, Ir and NiAl, derived from measurements (three are those of functionals that match molecular beams, one of them RPBE), the mean absolute error was 0.41 eV (46% of the mean size) in rev-vdW-DF2, 0.50 (55%) in r²SCAN+rVV10, 0.35 (39%) in optB88-vdW and 0.16 (18%) in RPBE. On average rev-vdW-DF2 put the 7 from the gas 0.56 eV (77%) too low, the 5 splittings on the surface 0.29 eV (31%) too low and the 3 recombinations 0.28 eV (22%) too high. In rev-vdW-DF2, 29 differences between them of over 0.2 eV (0.87 on average) were 58% off, and 86% had the right sign. So rev-vdW-DF2 missed our pass mark (0.2 eV and 25%, with differences under 50% off and 85% right in sign). RPBE met it. Trends between faces are barely tested. No measured case had a halogen, a precursor or a large ligand, or was on Mo or a silicide. That check is of clean faces. Among spectators only two values were checked, water's binding among O on Ru and CO's barrier to burning among O on Rh (with 0.44 of a layer, against the measured 0.5), and the mean absolute error was 0.18 eV (20% of the mean size) in rev-vdW-DF2, 0.33 (37%) in r²SCAN+rVV10, 0.18 (21%) in optB88-vdW and 0.27 (30%) in RPBE. These are too few for a pass."], "members": [{"member": "none", "rev-vdW-DF2": -0.73, "r²SCAN+rVV10": -0.83, "optB88-vdW": -0.72, "RPBE": 0.25}, {"member": "CH2CHCH2*, 4 in the cell, or 2.5 a nm²", "note": "Its own record lists doubts.", "rev-vdW-DF2": -0.18, "r²SCAN+rVV10": -0.18, "optB88-vdW": -0.3, "RPBE": 1.12}, {"member": "PF3*, 7 in the cell, or 4.4 a nm²", "note": "Its own record lists doubts.", "rev-vdW-DF2": 1.04, "r²SCAN+rVV10": 0.97, "optB88-vdW": 0.94, "RPBE": 2.66}, {"member": "F*, 8 in the cell, or 5.1 a nm²", "note": "The saddle's mode hardly changes the reacting Si–H distance, so it's mainly another motion, such as a turn, a slide or an approach to the slab. Its own record lists doubts.", "rev-vdW-DF2": -0.8, "r²SCAN+rVV10": -0.92, "optB88-vdW": -0.87, "RPBE": 0.59}, {"member": "Si*, 12 in the cell, or 7.6 a nm²", "note": "Its own record lists doubts.", "rev-vdW-DF2": -0.46, "r²SCAN+rVV10": -0.46, "optB88-vdW": -0.51, "RPBE": 0.55}, {"member": "Cl*, 14 in the cell, or 8.9 a nm²", "note": "On the lowest proposed path DFT couldn't converge this step's saddle, so the barrier is only an estimate, which may be too high or too low. Its own record lists doubts.", "rev-vdW-DF2": 0.49, "r²SCAN+rVV10": 0.6, "optB88-vdW": 0.51, "RPBE": 2.59}, {"member": "Ir*, 30 in the cell, or 19.1 a nm²", "note": "Its own record lists doubts.", "rev-vdW-DF2": -1.37, "r²SCAN+rVV10": -1.55, "optB88-vdW": -1.33, "RPBE": -0.19}], "agreement": {"margin": 0.05, "all methods but RPBE": {"on_each_member's_sign": {"agree": 7, "disagree": 0}, "on_each_pair's_order": {"agree": 21, "disagree": 0}}, "all methods": {"on_each_member's_sign": {"agree": 3, "disagree": 4}, "on_each_pair's_order": {"agree": 19, "disagree": 1, "too_close_to_tell": 1}}, "r²SCAN+rVV10 against rev-vdW-DF2": {"on_each_member's_sign": {"agree": 7, "disagree": 0}, "on_each_pair's_order": {"agree": 21, "disagree": 0}, "mean_difference": -0.0514, "mean_absolute_difference_as_percent_of_the_mean_size": 11.4, "mean_absolute_difference_in_changes_between_members_as_percent_of_their_mean_size": 11.7}, "optB88-vdW against rev-vdW-DF2": {"on_each_member's_sign": {"agree": 7, "disagree": 0}, "on_each_pair's_order": {"agree": 21, "disagree": 0}, "mean_difference": -0.0386, "mean_absolute_difference_as_percent_of_the_mean_size": 8.1, "mean_absolute_difference_in_changes_between_members_as_percent_of_their_mean_size": 7.7}, "RPBE against rev-vdW-DF2": {"on_each_member's_sign": {"agree": 3, "disagree": 4}, "on_each_pair's_order": {"agree": 19, "disagree": 1, "too_close_to_tell": 1}, "mean_difference": 1.37, "mean_absolute_difference_as_percent_of_the_mean_size": 189.0, "mean_absolute_difference_in_changes_between_members_as_percent_of_their_mean_size": 46.2}}}]}